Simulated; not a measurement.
{"formula": "Mg2HfZr", "space_group": "P4mm", "property": "orbital make-up of the electronic states", "method": {"name": "r²SCAN, with Löwdin's projections of the states", "program": "our DFT code", "known_error": "In our tests on 61 crystals, our DFT code and VASP agreed within 0.05 eV on a centre and 1 point on a share nine times in ten, but another choice of orbitals often changes a share by 10 to 60% of itself, and typically moves a centre by 0.1 eV, or by 0.3 for an early metal's d and 0.7 for a metal's p."}, "notes": ["Our DFT code projects the states on free atoms' orbitals, made orthogonal by Löwdin's method, and our own script averages over energy, so counts and shares are approximate.", "A shell's centre is the mean energy of the middle 80% of its filled states, over all its element's atoms, and its marks are the means around their 10% and 90% points. Its count includes its share of the bonds, so a formally empty shell has one too.", "Energies are from the Fermi level, and states are counted down to −17 eV. A shell may have gaps between its marks, so its centre is a mean and needn't be a level. Weight in a distant band can pull a mark far out, and the centre too.", "Densities of states are of both spins, and are converged to about 5%, except beside narrow peaks and in dips. Those at the Fermi level are averaged over about 0.1 eV, so beside a steep edge they take in its tail.", "The rest of the states lies in shells that aren't named, such as most elements' outer s, or in no orbital, as between the atoms. Most metals' empty p shells aren't projected on, so their neighbours' counts and shares take in part of that weight.", "These states are calculated without spin–orbit coupling, which would split Hf 5d."], "structure": {"cell": {"a": 3.067, "c": 9.686}, "sites": [["Mg", "1a", 0, 0, 0], ["Mg", "1b", 0.5, 0.5, 0.2504], ["Hf", "1a", 0, 0, 0.5091], ["Zr", "1b", 0.5, 0.5, 0.7361]], "relaxed_in": "r²SCAN", "starting_structure": "a calculated one from the Alexandria database"}, "values": {"filled_shells": {"Hf 5d": {"electrons_per_atom": 3.2, "centre_eV": -1.56, "lower_mark_eV": -3.0, "upper_mark_eV": -0.4}, "Zr 4d": {"electrons_per_atom": 3.3, "centre_eV": -1.53, "lower_mark_eV": -2.9, "upper_mark_eV": -0.4}}, "states_at_the_fermi_level_per_eV_per_atom": 0.51, "mean_states_per_eV_per_atom_in_ranges_from_the_fermi_level": {"−1.5 to 0 eV": 0.77, "−0.3 to 0 eV": 0.5, "0 to 0.3 eV": 0.52, "0 to 1.5 eV": 0.74}, "shares_at_the_fermi_level_percent": {"Zr 4d": 35, "Hf 5d": 33, "the rest": 32}, "states_at_the_fermi_level_per_eV_per_atom_of_its_element": {"Hf 5d": 0.67, "Zr 4d": 0.71}}, "ground_state": {"method": "r²SCAN", "program": "our DFT code", "energy_above_hull_meV_per_atom": 4, "magnetic_order": "none"}, "notes_on_the_results": {"notes": ["Within 1.5 eV of the Fermi level the density of states, per eV and atom and averaged over about 0.1 eV, is highest (1.04) at +1.05 eV. Within 1.5 eV of the Fermi level it is lowest (0.49) at +0.10 eV."]}, "run_times": {"this_property": ["Our DFT code, r²SCAN single point with density of states (4 atoms, 576 k-points, 3,087-point k-mesh for the density of states): 35 s on 4 vCPUs (AMD EPYC)."]}}